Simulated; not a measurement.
{"formula": "Na2SrOsO5", "space_group": "Immm", "property": "effective masses", "method": {"name": "r²SCAN without spin–orbit coupling or phonons, as the bare bands' conductivity masses, averaged over each edge's carriers at 300 K", "program": "The DFT code and BoltzTraP2 26.3.1", "known_error": "We have no test on magnets or on bands as narrow as its holes', whose masses depend strongly on the functional, and whose real carriers often hop as small polarons."}, "notes": ["A carrier's mass is the harmonic mean over directions.", "The distance to the next band is the least at one k-point, among the states within 0.1 eV of the edge.", "Spin–orbit coupling on its heavy atoms can change the masses markedly.", "The moments are held in their order, which a real crystal may have lost at 300 K. Another order, even of nearly the same energy, can halve or double a heavy mass.", "The remaining notes are on the crystal's structure and ground state.", "The ground state's two gaps alone don't show whether spin–orbit coupling has inverted the bands.", "The magnetic orders were compared without spin–orbit coupling, which is strong on Os, and can change which is lowest.", "r²SCAN can choose the wrong magnetic order, or give one to a crystal that really has none."], "caution": "Some of these results are doubtful; see the notes after them.", "structure": {"cell": {"a": 3.809, "b": 5.587, "c": 11.167}, "sites": [["Na", "4i", 0, 0, 0.2805], ["Sr", "2b", 0, 0.5, 0.5], ["Os", "2d", 0.5, 0, 0.5], ["O", "2c", 0.5, 0.5, 0], ["O", "8l", 0, 0.2573, 0.1195]], "relaxed_in": "r²SCAN", "starting_structure": "a calculated one from the Alexandria database"}, "values": {"electron_mass_mₑ": 1.1, "electron_masses_by_direction_mₑ": {"along b": 0.54, "along c": 2.1, "along a": 3.1}, "electron_density_of_states_mass_mₑ": 1.4, "effective_density_of_conduction_states_at_300_K_per_cm3": 4.1e+19, "distance_to_the_next_conduction_band_of_its_spin_eV": 0.75, "hole_mass_mₑ": 4.3, "hole_masses_by_direction_mₑ": {"along a": 2.3, "along b": 6.2, "along c": 9.6}, "hole_density_of_states_mass_mₑ": 6.4, "effective_density_of_valence_states_at_300_K_per_cm3": 4.1e+20, "distance_to_the_next_valence_band_of_its_spin_eV": 0.01}, "ground_state": {"method": "r²SCAN", "program": "dft", "energy_above_hull_meV_per_atom": 51, "magnetic_order": "antiferromagnetic"}, "notes_on_the_results": {"notes": ["The gap of these bands, 0.14 eV, is well under HSE06's, 1.24, but HSE06 can overstate the gaps of such compounds, so either may be the nearer.", "The real crystal may be a metal, without these band edges.", "The magnetic cell is twice as large as the crystal's primitive cell. That folds the bands, so the next band can be the same one, brought from another wavevector.", "The remaining notes are on the crystal's structure and ground state.", "Without a U, the gap in r²SCAN of a compound with moments on an open d shell can be several times too narrow."]}, "run_times": {"this_property": ["r²SCAN single point with band energies, 6 runs (18 atoms, 180 k-points, spin-polarised): from 18 s (bands at 21 k-points) to 41 s (bands at 320 k-points) on 16 vCPUs, summing to 3.0 min.", "BoltzTraP2, band interpolation and Boltzmann transport (18 atoms, 6 bands, 601 irreducible k-points): 22 s on 4 vCPUs (AMD EPYC).", "Together these used 49 vCPU-minutes."]}}